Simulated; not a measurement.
{"formula": "Mn2CoSi", "space_group": "I4/mmm", "property": "electric field gradients and quadrupole couplings", "method": {"name": "r²SCAN", "program": "dft", "known_error": "In our tests on 74 crystals, none a known magnet or with a U, 83 quadrupole couplings lay typically 10% from the measured ones, but small ones can be far off, and in four salts with nearly degenerate d orbitals Fe's Mössbauer splittings were mostly 1.6 to 3 times too large."}, "notes": ["The gradients are for atoms at rest. Vzz is the tensor's principal value of largest size. A coupling is the size of eQVzz/h, for the isotope's tabulated quadrupole moment Q (Stone, IAEA, INDC(NDS)-0833, 2021). A site's number counts its element's sites in the structure's order.", "The gradients are those of the magnetic state, whose order, uneven filling of the orbitals or slight distortion can give a site a gradient or an asymmetry that the structure's symmetry forbids. Where it makes a site's atoms differ, the largest is given. An NQR line leaves out the hyperfine field of that order, which would split it.", "The remaining notes are on the crystal's structure and ground state.", "r²SCAN puts the magnetic metals Cr, Fe and Co too low in energy beside many of their compounds, so one that has been made can seem unstable, most of all where that element is among its competing phases.", "r²SCAN can give a metal moments that are too large, or that the real one lacks, and can choose the wrong order.", "r²SCAN's large moments on Mn made several metals' volumes over 5% too large in our tests."], "caution": "Some of these results are doubtful; see the notes after them.", "values": {"sites": {"Mn1": {"Vzz_1e21_V_per_m2": 3.02, "asymmetry": 0.55, "isotope": "55Mn", "quadrupole_coupling_size_MHz": 24.1, "highest_NQR_line_MHz": 6.86}, "Mn2": {"Vzz_1e21_V_per_m2": -1.54, "asymmetry": 0.0, "isotope": "55Mn", "quadrupole_coupling_size_MHz": 12.3, "highest_NQR_line_MHz": 3.68}, "Co": {"Vzz_1e21_V_per_m2": 2.29, "asymmetry": 0.0, "Vzz_axis": "along c", "isotope": "59Co", "quadrupole_coupling_size_MHz": 23.3, "highest_NQR_line_MHz": 4.99}, "Si": {"Vzz_1e21_V_per_m2": 0.44, "asymmetry": 0.0}}}, "structure": {"cell": {"a": 3.95, "c": 11.72}, "sites": [["Mn", "4c", 0, 0.5, 0], ["Mn", "4e", 0, 0, 0.1283], ["Co", "4d", 0, 0.5, 0.25], ["Si", "4e", 0, 0, 0.3657]], "relaxed_in": "r²SCAN", "starting_structure": "a calculated one from the Alexandria database"}, "ground_state": {"method": "r²SCAN", "program": "dft", "energy_above_hull_meV_per_atom": 52, "magnetic_order": "ferrimagnetic"}, "notes_on_the_results": {"notes": ["By Löwdin's projections, Co's d orbitals hold 7.95 electrons, and dxy + dx²−y² − (dxz + dyz)/2 − dz² is +0.04, with z along the axis of Vzz. These counts move charge from anions to cations, so they compare only between sites with like neighbours, and to about 0.03 electron. A positive imbalance makes Vzz more positive, but uneven p orbitals, which aren't counted, often outweigh it.", "At Mn1, Mn2 and Si, a coarser mesh of k-points may change the gradient by up to a quarter, or by 0.04 × 10²¹ V/m² where it is small."]}, "run_times": {"this_property": ["r²SCAN single point with electric field gradients, 2 runs (8 atoms, spin-polarised): 22 s (2,048 k-points) and 53 s (4,608 k-points) on 16 vCPUs (AMD EPYC).", "r²SCAN single point (8 atoms, 972 k-points, spin-polarised): 57 s on 4 vCPUs (AMD EPYC).", "Together these used 24 vCPU-minutes."]}}